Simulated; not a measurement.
{"title": "On β-ZrF₄(-111), one Zr atom takes 3 I in exchange for the surface's halide", "sort": "ligand exchange", "process": "A model of a step in thermal atomic layer etching. Materials and reagents are varied systematically, so this pair needn't be a known or workable etch.", "surface": "β-ZrF₄(-111). The reacting atom is one of the top Zr atoms, chosen for its low coordination. It starts with 6 F as neighbours, of which 1 F is terminal.", "notation": "Each energy is that of its equation's right side less the left, so it's negative where energy is released. What isn't in square brackets is a gas.", "series": [{"series": "On fluorides and fluorinated surfaces, a metal atom takes 3 I in exchange for the surface's halide", "what_changes": "the surface", "here": "β-ZrF₄(-111)"}, {"series": "On surfaces of ZrF₄, a metal atom takes 3 I in exchange for the surface's halide", "what_changes": "the face or the site", "here": "β-ZrF₄(-111)"}, {"series": "On β-ZrF₄(-111), one Zr atom takes 3 of an anionic ligand in exchange for the surface's halide", "what_changes": "the ligand", "here": "I"}, {"series": "On β-ZrF₄(-111), one Zr atom takes one I after another", "what_changes": "their number", "here": 3}], "method": {"slab": "The slab was cut from the crystal, at r²SCAN+rVV10's lattice, as a stoichiometric and nonpolar one whose ending the learned potential PET-MAD chose. Both its sides were relaxed in r²SCAN+rVV10 before its lowest atoms were held. For this record DFT relaxed all but the 40 held atoms of the slab's 135 (Zr₂₇F₁₀₈), in a periodic cell of 12.59 by 15.35 Å at 112° (1.80 nm²) that is 30 Å high.", "dft": "Plane-wave PAW DFT in our DFT code, with a cutoff of 570 eV (around which the plane waves fade out), the Γ point alone, Gaussian smearing of 0.02 eV and a dipole correction. Each gas is one molecule in a box, at the same cutoff. Structures were converged on r²SCAN+rVV10's own forces, to 0.03 eV/Å unless a doubt says otherwise, by our optimiser, in which a learned potential only chooses the next point. Each energy is then a single point with a search for lower electronic states, magnetic ones included. The values in HSE06-D3(BJ), rev-vdW-DF2, RPBE and ωB97M-V are such single points on r²SCAN+rVV10's structures, and not those methods' own minima or saddles. RPBE has no dispersion term, so can put a state that dispersion binds, as it does a large adsorbed molecule, far too high.", "search": "Each changed surface was searched with the potential PET-MAD-S 1.6, learned from r²SCAN without spin, with D3(BJ) added, in 432 to 480 relaxations from random starts, short hot dynamics, ligands placed anew and hops of anions. Only forms in which every ligand is whole and bonded to the reacting atom, and no other metal atom has moved by over 1.6 Å, were counted. Those counts include a deeper search, from new starts and with more moves of anions, for the surface with 2 I on its Zr atom and 2 F fewer, the surface with 3 I on its Zr atom and 3 F fewer and the surface without its Zr atom and 4 F. The vacancy was also searched without the limit on moves, which gained 0.1 eV at most. Molecules' shapes and spins were searched with the learned potential OrbMol-v2. DFT relaxed the lowest one or few of each, and its own lowest is given. A lower form may exist.", "crystal": "The bulk crystal is ZrF₄ in the space group C2/c, relaxed in r²SCAN+rVV10, with a 3×3×4 mesh of k-points."}, "known_errors": ["This sort missed our check against the temperatures at which chlorosilanes and TiCl₄ begin to etch fluoride powders, which tests only an order. Over 17 cases, the energy of an atom's whole removal from one flat face in r²SCAN+rVV10 put 28 of 38 like pairs (74%) in the measured order, where the mark was 75% and chance gives 50%. Those cases rest on seven slabs, and no other ligand or sort of surface was tested.", "A search with twice the effort and another seed led DFT to a form of one of the changed surfaces over 0.1 eV lower in 11 of 46 repeated cases (by up to 1.33 eV). Those repeats were made without any deeper search. On halides, slabs with 1.5 to 2.1 times the atoms changed 12 cases' energies by 0.076 eV on average (2.1% of their mean size), and by at most 0.22. VASP, on the same structures and where it found the same total moments, changed 26 cases' energies by 0.035 eV on average (1.3% of their mean size), and by at most 0.18. A finer k-mesh changed 24 cases' energies by 0.007 eV on average (0.2% of their mean size), and by at most 0.08.", "With two or more ligands on the atom, one search alone can miss a far lower form. ", "Molecules and crystals passed our check of the changes between like cases, against measured or tabulated enthalpies, which include the vibrations that these energies lack. r²SCAN+rVV10's mean errors, with their shares of the enthalpies' mean size, were 0.17 eV (5%) for 19 sublimations of halides, 0.10 eV (9%) for 13 gaseous dimers and adducts, 0.31 eV (33%) for 9 gas reactions that each exchange two to four F for Cl (half of it from InF₃ alone) and 0.33 eV (35%) for 4 reactions that form gaseous acetylacetonates. In the first two groups its values mostly lie above the enthalpies. On r²SCAN+rVV10's structures the four shares were 4, 8, 50 and 52% in HSE06-D3(BJ); 11, 10, 39 and 46% in rev-vdW-DF2; 43, 42, 41 and 53% in RPBE; 4, 5, 35 and 24% in ωB97M-V.", "Energies are electronic ones, extrapolated to no smearing, with no zero-point, thermal or entropy terms and no spin–orbit coupling. They hold for this slab and coverage, and the slab's size wasn't varied for this case.", "These are differences between minima. No barrier was calculated, nor any decomposition of the ligands, and each gas is the one written molecule, though some would condense or form larger ones."], "values": [{"quantity": "energy to take up the last ligand from its acid", "definition": "[the surface with 2 I on its Zr atom and 2 F fewer] + HI → [the surface with 3 I on its Zr atom and 3 F fewer] + HF", "eV": {"r²SCAN+rVV10": 0.61, "HSE06-D3(BJ)": 0.32, "rev-vdW-DF2": 0.6, "RPBE": 0.81, "ωB97M-V": 0.6}, "agreement": "The 4 methods with dispersion agree on the sign, and span 0.29 eV, or 48% of r²SCAN+rVV10's value. RPBE, without dispersion, has the same sign as r²SCAN+rVV10."}, {"quantity": "energy for the atom to leave with its ligands", "definition": "[the surface with 3 I on its Zr atom and 3 F fewer] → [the surface without its Zr atom and 4 F] + ZrFI₃", "eV": {"r²SCAN+rVV10": 1.8, "HSE06-D3(BJ)": 1.91, "rev-vdW-DF2": 1.17, "RPBE": -0.88, "ωB97M-V": 1.88}, "agreement": "The 4 methods with dispersion agree on the sign, and span 0.74 eV, or 41% of r²SCAN+rVV10's value. RPBE, without dispersion, has the opposite sign to r²SCAN+rVV10."}, {"quantity": "energy for the atom to leave as its plain halide", "definition": "[the starting surface] → [the surface without its Zr atom and 4 F] + ZrF₄", "eV": {"r²SCAN+rVV10": 2.75, "HSE06-D3(BJ)": 2.41, "rev-vdW-DF2": 2.02, "RPBE": 0.52, "ωB97M-V": 2.74}, "agreement": "The 4 methods with dispersion agree on the sign, and span 0.73 eV, or 27% of r²SCAN+rVV10's value. RPBE, without dispersion, has the same sign as r²SCAN+rVV10."}, {"quantity": "energy of the whole removal from this site", "definition": "[the starting surface] + 3 HI → [the surface without its Zr atom and 4 F] + ZrFI₃ + 3 HF", "eV": {"r²SCAN+rVV10": 3.63, "HSE06-D3(BJ)": 3.03, "rev-vdW-DF2": 3.06, "RPBE": 1.59, "ωB97M-V": 3.8}, "agreement": "The 4 methods with dispersion agree on the sign, and span 0.77 eV, or 21% of r²SCAN+rVV10's value. RPBE, without dispersion, has the same sign as r²SCAN+rVV10."}, {"quantity": "energy of the whole removal from the bulk crystal", "definition": "[one Zr atom's share of the bulk crystal] + 3 HI → ZrFI₃ + 3 HF", "eV": {"r²SCAN+rVV10": 3.48, "HSE06-D3(BJ)": 2.9, "rev-vdW-DF2": 2.93, "RPBE": 1.44, "ωB97M-V": 3.68}, "agreement": "The 4 methods with dispersion agree on the sign, and span 0.78 eV, or 22% of r²SCAN+rVV10's value. RPBE, without dispersion, has the same sign as r²SCAN+rVV10."}, {"quantity": "energy to take up the last ligand from another reagent", "definition": "[the surface with 2 I on its Zr atom and 2 F fewer] + SiI₄ → [the surface with 3 I on its Zr atom and 3 F fewer] + SiFI₃", "eV": {"r²SCAN+rVV10": 0.04, "HSE06-D3(BJ)": -0.05, "rev-vdW-DF2": 0.1, "RPBE": 0.33, "ωB97M-V": 0.02}, "agreement": "The 4 methods with dispersion disagree on the sign, and span 0.15 eV. RPBE, without dispersion, has the same sign as r²SCAN+rVV10."}, {"quantity": "energy of the whole removal from this site by that reagent", "definition": "[the starting surface] + 3 SiI₄ → [the surface without its Zr atom and 4 F] + ZrFI₃ + 3 SiFI₃", "eV": {"r²SCAN+rVV10": 1.91, "HSE06-D3(BJ)": 1.91, "rev-vdW-DF2": 1.56, "RPBE": 0.14, "ωB97M-V": 2.08}, "agreement": "The 4 methods with dispersion agree on the sign, and span 0.52 eV, or 27% of r²SCAN+rVV10's value. RPBE, without dispersion, has the same sign as r²SCAN+rVV10."}], "notes": ["In the search for the surface with 2 I on its Zr atom and 2 F fewer, the learned potential met a form 0.41 eV below its own lowest, in which a ligand broke up or bonded to another atom than a metal's, and which DFT didn't calculate. That potential is unreliable where electrons pass to such a metal: it put a hydride on ZrF₄ 2.2 eV lower with its H moved to an F, which in r²SCAN+rVV10 is 2.7 eV higher.", "With 2 I, a form with a ligand on a neighbouring atom may lie lower.", "In the search for the surface with 3 I on its Zr atom and 3 F fewer, the learned potential met a form 0.41 eV below its own lowest, in which a ligand broke up or bonded to another atom than a metal's, and which DFT didn't calculate. That potential is unreliable where electrons pass to such a metal: it put a hydride on ZrF₄ 2.2 eV lower with its H moved to an F, which in r²SCAN+rVV10 is 2.7 eV higher.", "With 3 I, a form with a ligand on a neighbouring atom may lie lower."], "states": {"about": "All of these are r²SCAN+rVV10's, unless a key names another method. An atom's number is its place in the cell, and a bonded neighbour is any atom within about 1.3 times the sum of the covalent radii. A slab's gap and edges are those of the whole thin slab at its k-points, surface states and underside included, so they aren't the material's own. Where a molecule has no bound empty level, its LUMO is a state of its box. The dipole is the whole cell's, and is positive where its positive end is on top. Numbers differ from state to state. Positions are those of the reacting atom, its ligands and their bonded neighbours, or of the atoms around a vacancy, with the vacuum along +z.", "each": [{"state": "the starting surface", "formula": "Zr₂₇F₁₀₈", "bonded_neighbours_Å": {"Zr17": "F112 1.88, F49 1.99, F70 2.06, F61 2.09, F73 2.10, F77 2.11"}, "bonds_that_tie_it_to_the_surface_Å": {"Zr17": [1.99, 2.06, 2.09, 2.1, 2.11]}, "bader_charges_e": {"Zr17": 2.89}, "gap_eV": {"r²SCAN+rVV10": 5.53, "HSE06-D3(BJ)": 7.02}, "band_edges_from_the_vacuum_eV": {"r²SCAN+rVV10": {"highest_filled": -10.1, "lowest_empty": -4.57}, "HSE06-D3(BJ)": {"highest_filled": -11.23, "lowest_empty": -4.21}}, "dipole_e_Å": 0.5, "positions_Å": "Zr17 1.14 2.70 14.74; F49 -0.49 1.56 14.67; F61 -0.09 4.36 14.44; F70 2.49 1.14 14.52; F73 2.74 4.02 14.41; F77 0.91 2.79 12.64; F112 1.22 2.90 16.60"}, {"state": "the surface with 2 I on its Zr atom and 2 F fewer", "formula": "Zr₂₇I₂F₁₀₆", "other_starts_relaxed_by_dft_lie_higher_by_eV": [0.0, 0.06, 0.1], "bonded_neighbours_Å": {"Zr17": "F110 2.06, F69 2.07, F75 2.08, F60 2.08, I135 2.72, I134 2.83"}, "bonds_that_tie_it_to_the_surface_Å": {"Zr17": [2.06, 2.07, 2.08, 2.08]}, "ligands'_bonds_to_metal_atoms_Å": ["I: I134–Zr5 3.05, I134–Zr17 2.83", "I: I135–Zr17 2.72"], "rise_from_its_starting_place_Å": 0.16, "bader_charges_e": {"Zr17": 2.59, "I134": -0.47, "I135": -0.47, "sum over the ligands": -0.94}, "gap_eV": {"r²SCAN+rVV10": 2.87, "HSE06-D3(BJ)": 3.64}, "dipole_e_Å": 0.61}, {"state": "the surface with 3 I on its Zr atom and 3 F fewer", "formula": "Zr₂₇I₃F₁₀₅", "other_starts_relaxed_by_dft_lie_higher_by_eV": [0.0], "bonded_neighbours_Å": {"Zr17": "F75 2.06, F68 2.08, F71 2.08, I134 2.73, I135 2.83, I133 2.91"}, "bonds_that_tie_it_to_the_surface_Å": {"Zr17": [2.06, 2.08, 2.08]}, "ligands'_bonds_to_metal_atoms_Å": ["I: I133–Zr11 3.07, I133–Zr17 2.91", "I: I134–Zr17 2.73", "I: I135–Zr5 3.10, I135–Zr17 2.83"], "rise_from_its_starting_place_Å": 0.35, "bader_charges_e": {"Zr17": 2.47, "I133": -0.52, "I134": -0.48, "I135": -0.47, "sum over the ligands": -1.47}, "gap_eV": {"r²SCAN+rVV10": 2.77, "HSE06-D3(BJ)": 3.57}, "band_edges_from_the_vacuum_eV": {"r²SCAN+rVV10": {"highest_filled": -7.32, "lowest_empty": -4.55}, "HSE06-D3(BJ)": {"highest_filled": -7.76, "lowest_empty": -4.19}}, "dipole_e_Å": 0.52, "positions_Å": "Zr5 -2.86 0.61 13.89; Zr11 -1.82 5.25 13.35; Zr17 1.53 2.68 15.09; F68 2.62 1.01 14.52; F71 2.99 3.96 14.34; F75 0.76 2.67 13.18; I133 0.07 5.10 15.75; I134 2.75 2.63 17.53; I135 -0.68 1.17 16.02"}, {"state": "HI", "formula": "HI", "bonded_neighbours_Å": {"H1": "I2 1.61"}, "bader_charges_e": {"H1": -0.06, "I2": 0.06}}, {"state": "HF", "formula": "HF", "bonded_neighbours_Å": {"H1": "F2 0.92"}, "bader_charges_e": {"H1": 0.72, "F2": -0.72}}, {"state": "the surface without its Zr atom and 4 F", "formula": "Zr₂₆F₁₀₄", "other_starts_relaxed_by_dft_lie_higher_by_eV": [0.15, 0.15, 0.18, 0.33], "bonded_neighbours_Å": {"F58": "Zr11 1.89", "F73": "Zr9 2.07, Zr12 2.27", "F67": "Zr14 1.88", "F107": "Zr10 1.88", "Zr11": "F58 1.89, F71 2.02, F105 2.02, F70 2.05, F44 2.08, F59 2.09", "Zr10": "F107 1.88, F55 2.07, F75 2.08, F56 2.09, F57 2.11, F52 2.13, F110 2.28", "Zr5": "F113 1.87, F95 1.99, F102 2.05, F40 2.07, F38 2.07, F94 2.14", "Zr12": "8 F at 2.07 to 2.27"}, "gap_eV": {"r²SCAN+rVV10": 5.57, "HSE06-D3(BJ)": 7.06}, "dipole_e_Å": 0.59, "positions_Å": "Zr5 -2.68 0.66 13.76; Zr10 4.08 5.87 13.94; Zr11 -1.80 5.21 13.11; Zr12 3.36 3.15 10.77; F58 -1.34 3.99 14.48; F67 3.82 1.12 14.95; F73 1.38 3.25 11.87; F107 3.25 5.22 15.50"}, {"state": "ZrFI₃", "formula": "ZrI₃F", "bonded_neighbours_Å": {"Zr1": "F2 1.87, I3 2.70, I5 2.70, I4 2.70"}, "bader_charges_e": {"Zr1": 2.18, "F2": -0.66, "I3": -0.51, "I4": -0.51, "I5": -0.51}, "homo_lumo_gap_eV": {"r²SCAN+rVV10": 3.68, "HSE06-D3(BJ)": 4.3}, "positions_Å": "Zr1 8.28 7.87 7.95; F2 8.00 6.22 8.78; I3 8.28 9.80 9.84; I4 6.31 8.31 6.17; I5 10.67 7.82 6.69"}, {"state": "ZrF₄", "formula": "ZrF₄", "bonded_neighbours_Å": {"Zr1": "F5 1.90, F3 1.90, F2 1.90, F4 1.90"}, "bader_charges_e": {"Zr1": 2.75, "F5": -0.69}}, {"state": "SiI₄", "formula": "SiI₄", "bonded_neighbours_Å": {"Si1": "I5 2.44, I3 2.44, I2 2.44, I4 2.44"}, "bader_charges_e": {"Si1": 2.04, "I5": -0.51}}, {"state": "SiFI₃", "formula": "SiI₃F", "bonded_neighbours_Å": {"Si1": "F2 1.58, I5 2.42, I3 2.42, I4 2.42"}, "bader_charges_e": {"Si1": 2.5, "F2": -0.87, "I5": -0.54}}]}, "run_times": ["r²SCAN+rVV10 relaxation in our DFT code, with the learned potential PET-MAD choosing the steps, 17 runs (130 to 135 atoms): 48 to 458 s each on 16 vCPUs (AMD EPYC, Intel Xeon).", "r²SCAN+rVV10 single point in our DFT code, with a search for lower electronic states, 17 runs (130 to 135 atoms): 89 to 391 s each on 16 vCPUs (AMD EPYC, Intel Xeon, Intel Xeon 6975P-C).", "search for low forms with the learned potential PET-MAD and D3(BJ), 9 runs (130 to 135 atoms): 1,402 to 4,308 s each on 16 vCPUs (AMD EPYC, Intel Xeon).", "search for low forms with the learned potential PET-MAD and D3(BJ) (135 atoms): 2,997 s on 32 vCPUs (AMD EPYC).", "rev-vdW-DF2 single point in our DFT code, with a search for lower electronic states, 5 runs (130 to 135 atoms): 48 to 205 s each on 16 vCPUs (AMD EPYC, Intel Xeon, Intel Xeon Platinum 8259CL).", "RPBE single point in our DFT code, with a search for lower electronic states, 5 runs (130 to 135 atoms): 39 to 88 s each on 16 vCPUs (AMD EPYC, Intel Xeon 6975P-C).", "HSE06-D3(BJ) single point in our DFT code, with a search for lower electronic states, 3 runs (130 to 135 atoms): 20 to 23 s each on one H200.", "ωB97M-V single point in our DFT code, with a search for lower electronic states, 3 runs (135 atoms): 57 to 63 s each on one H100.", "HSE06-D3(BJ) single point in our DFT code, with a search for lower electronic states, 2 runs (135 atoms): 22 to 23 s each on one H100.", "search for a molecule's low forms with the learned potential OrbMol-v2, 6 runs (2 to 5 atoms): 9 to 16 s each on 8 vCPUs (AMD EPYC, Intel Xeon).", "r²SCAN+rVV10 relaxation of a molecule in our DFT code, with the learned potential OrbMol-v2 choosing the steps, 6 runs (2 to 5 atoms): 12 to 30 s each on 16 vCPUs (AMD EPYC, Intel Xeon).", "r²SCAN+rVV10 single point of a molecule in our DFT code, with a search for lower electronic states, 6 runs (2 to 5 atoms): 32 to 110 s each on 8 vCPUs (AMD EPYC, AMD EPYC 9755).", "rev-vdW-DF2 single point of a molecule in our DFT code, with a search for lower electronic states, 6 runs (2 to 5 atoms): 18 to 56 s each on 8 vCPUs (AMD EPYC, AMD EPYC 9755).", "RPBE single point of a molecule in our DFT code, with a search for lower electronic states, 6 runs (2 to 5 atoms): 9 to 17 s each on 8 vCPUs (AMD EPYC, AMD EPYC 9755).", "HSE06-D3(BJ) single point of a molecule in our DFT code, with a search for lower electronic states, 2 runs (2 atoms): 19 to 23 s each on 8 vCPUs (AMD EPYC).", "ωB97M-V single point of a molecule in our DFT code, with a search for lower electronic states, 2 runs (2 atoms): 66 to 90 s each on 8 vCPUs (AMD EPYC).", "ωB97M-V single point in our DFT code, with a search for lower electronic states, 2 runs (130 atoms): 57 to 63 s each on one H200.", "HSE06-D3(BJ) single point of a molecule in our DFT code, with a search for lower electronic states (5 atoms): 64 s on 16 vCPUs (AMD EPYC 9755).", "ωB97M-V single point of a molecule in our DFT code, with a search for lower electronic states (5 atoms): 149 s on 16 vCPUs (AMD EPYC 9755).", "HSE06-D3(BJ) single point of a molecule in our DFT code, with a search for lower electronic states, 3 runs (5 atoms): 11 to 17 s each on one H200.", "ωB97M-V single point of a molecule in our DFT code, with a search for lower electronic states, 3 runs (5 atoms): 14 to 20 s each on one H200.", "r²SCAN+rVV10 single point of the bulk crystal in our DFT code, with a search for lower electronic states (30 atoms): 18 s on 16 vCPUs (AMD EPYC).", "rev-vdW-DF2 single point of the bulk crystal in our DFT code, with a search for lower electronic states (30 atoms): 11 s on 16 vCPUs (AMD EPYC).", "RPBE single point of the bulk crystal in our DFT code, with a search for lower electronic states (30 atoms): 10 s on 16 vCPUs (AMD EPYC).", "HSE06-D3(BJ) single point of the bulk crystal in our DFT code, with a search for lower electronic states (30 atoms): 23 s on one H200.", "ωB97M-V single point of the bulk crystal in our DFT code, with a search for lower electronic states (30 atoms): 36 s on one H200."]}